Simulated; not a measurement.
{"formula": "YCdZn", "space_group": "P-62m", "property": "Bader charges", "method": {"name": "r²SCAN, with Bader's analysis of the density", "program": "our DFT code", "known_error": "In our tests on over 100 crystals, our DFT code's and VASP's mean charges of an element differed by 0.01 e in the median, and by about 0.3 e at most, in perchlorates, where our DFT code's match a calculation with all the electrons."}, "notes": ["Sites are numbered by element in the order of the structure's list, and are given only where an element's atoms differ by 0.05 e or more.", "A Bader charge is not an oxidation state: in a salt it's usually smaller, and in an alloy it also counts how the atoms share the space.", "Our own script averages the atoms' charges, and gives any maximum of the density on a bond between two like atoms of a non-metal or metalloid to those atoms.", "Electrons between the atoms, as in an electride, count as an atom's unless the density has a maximum there."], "values": {"mean_charges_e": {"Y": 1.61, "Cd": -0.64, "Zn": -0.97}, "charges_of_unlike_sites_e": {"Zn1": -0.53, "Zn2": -1.18}, "mean_basin_volumes_Å3": {"Y": 17.2, "Cd": 25.5, "Zn": 22.8}}, "structure": {"cell": {"a": 7.525, "c": 4.004}, "sites": [["Y", "3f", 0.4105, 0, 0], ["Cd", "3g", 0.7454, 0, 0.5], ["Zn", "1a", 0, 0, 0], ["Zn", "2d", "1/3", "2/3", 0.5]], "relaxed_in": "r²SCAN", "starting_structure": "a calculated one from the Open Quantum Materials Database"}, "ground_state": {"method": "r²SCAN", "program": "our DFT code", "energy_above_hull_meV_per_atom": 0, "magnetic_order": "none"}, "run_times": {"this_property": ["Our DFT code, r²SCAN single point with Bader charges (9 atoms, 637 k-points): 31 s on 4 vCPUs (Intel Xeon)."]}}